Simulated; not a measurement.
{"formula": "ZnSO4·H2O", "space_group": "C2/c", "property": "electric field gradients and quadrupole couplings", "method": {"name": "r²SCAN", "program": "dft", "known_error": "In our tests on 74 crystals, 83 quadrupole couplings of various elements lay typically 10% from the measured ones, and within 25% four times in five, though small ones can be far off."}, "notes": ["The gradients are for atoms at rest. Vzz is the tensor's principal value of largest size. A coupling is the size of eQVzz/h, for the isotope's tabulated quadrupole moment Q (Stone, IAEA, INDC(NDS)-0833, 2021). A site's number counts its element's sites in the structure's order.", "Our tests had no ²H. Where water or a CH₃, NH₃ or NH₄ group turns, a measured coupling is an average, and can be far smaller.", "The remaining notes are on the crystal's structure and ground state.", "The gap in r²SCAN is typically 20 to 30% too narrow, by our tests."], "caution": "Some of these results are doubtful; see the notes after them.", "structure": {"cell": {"a": 6.822, "b": 7.713, "c": 7.497, "beta": 116.1}, "sites": [["Zn", "4c", 0.25, 0.25, 0], ["H", "8f", 0.0878, 0.0415, 0.7056], ["S", "4e", 0, 0.4103, 0.25], ["O", "4e", 0, 0.8837, 0.25], ["O", "8f", 0.0179, 0.3016, 0.0968], ["O", "8f", 0.1975, 0.4771, 0.8408]], "relaxed_in": "r²SCAN", "starting_structure": "a measured one from the Crystallography Open Database"}, "values": {"sites": {"Zn": {"Vzz_1e21_V_per_m2": 2.38, "asymmetry": 0.28, "Vzz_axis": "towards a neighbouring O", "isotope": "67Zn", "quadrupole_coupling_size_MHz": 7.01, "highest_NQR_line_MHz": 2.07}, "H": {"Vzz_1e21_V_per_m2": 3.11, "asymmetry": 0.07, "isotope": "2H", "quadrupole_coupling_size_MHz": 0.215, "highest_NQR_line_MHz": 0.165}, "S": {"Vzz_1e21_V_per_m2": -1.17, "asymmetry": 0.91, "isotope": "33S", "quadrupole_coupling_size_MHz": 1.97, "highest_NQR_line_MHz": 1.11}, "O1": {"Vzz_1e21_V_per_m2": 9.65, "asymmetry": 0.95, "isotope": "17O", "quadrupole_coupling_size_MHz": 5.97, "highest_NQR_line_MHz": 1.59}, "O2": {"Vzz_1e21_V_per_m2": 14.3, "asymmetry": 0.16, "isotope": "17O", "quadrupole_coupling_size_MHz": 8.85, "highest_NQR_line_MHz": 2.64}, "O3": {"Vzz_1e21_V_per_m2": 14.2, "asymmetry": 0.29, "isotope": "17O", "quadrupole_coupling_size_MHz": 8.77, "highest_NQR_line_MHz": 2.59}}}, "ground_state": {"method": "r²SCAN", "program": "dft", "energy_above_hull_meV_per_atom": 0, "magnetic_order": "none"}, "notes_on_the_results": {"notes": ["Where the asymmetry is near 1, Vzz's sign and axis say little."]}, "run_times": {"this_property": ["r²SCAN single point with electric field gradients (18 atoms, 243 k-points): 5 s on 16 vCPUs (AMD EPYC)."]}}